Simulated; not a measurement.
{"formula": "Pd4InBi", "space_group": "C2/m", "property": "band gap", "method": {"name": "HSE06, without phonons or spin–orbit coupling, but for the values that name the coupling", "program": "dft", "known_error": "In our tests HSE06 closed several narrow gaps, of up to 0.3 eV, and an optical one of 0.75 eV. A zero can also be false where the real crystal has a lower symmetry."}, "values": {"band_gap_eV": 0.0, "band_gap_with_spin_orbit_eV": 0.0}, "structure": {"cell": {"a": 9.339, "b": 3.541, "c": 6.956, "beta": 112.68}, "sites": [["Pd", "4i", 0.3252, 0, 0.6857], ["Pd", "4i", 0.3418, 0, 0.1502], ["In", "2a", 0, 0, 0], ["Bi", "2c", 0, 0, 0.5]], "relaxed_in": "r²SCAN", "starting_structure": "a calculated one from the Alexandria database"}, "ground_state": {"method": "r²SCAN", "program": "dft", "energy_above_hull_meV_per_atom": 87, "band_gap_eV": 0.0, "band_gap_with_spin_orbit_eV": 0.0, "magnetic_order": "none"}, "notes_on_the_results": {"notes": ["When HSE06 is made self-consistent with spin–orbit coupling, there is still no gap."]}, "run_times": {"this_property": ["HSE06 single point with band energies (6 atoms, 189 k-points, bands at 14 k-points): 22 s on 16 vCPUs (AMD EPYC).", "r²SCAN+SOC single point with band energies (6 atoms, 240 k-points, with a search for the band edges over many further k-points): 16 s on 16 vCPUs (AMD EPYC).", "HSE06+SOC single point with band energies (6 atoms, 189 k-points, bands at 5 k-points): 2.3 min on 16 vCPUs (AMD EPYC).", "Together these used 47 vCPU-minutes."]}}